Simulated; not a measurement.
{"formula": "Fe", "space_group": "Fm-3m", "property": "thermal expansion", "method": {"name": "harmonic phonons by finite displacements in r²SCAN", "program": "Our DFT code for the forces and phonopy 4.13 for the interpolation, with our own scripts for the force constants and sums", "known_error": "In our tests of r²SCAN, 11 of 136 crystals with a measured structure had an imaginary mode, and in 7 crystals whose lowest mode was at 20i to 73i cm⁻¹, VASP's lay within 9 cm⁻¹ of it."}, "notes": ["The electrons are smeared by 0.15 eV, which weakens any anomaly that comes from the Fermi surface.", "The k-points can move a metal's low modes far: in our tests a denser mesh raised one by half in one metal, and made a large imaginary one real in another.", "Wavevectors q are in the reciprocal axes of the conventional cell.", "The remaining notes are on the crystal's structure and ground state.", "A real form can lie above another if it is made at high pressure or temperature. DFT can also misrank two forms, as r²SCAN puts rutile above anatase, and hcp Co above bcc.", "r²SCAN can give a metal moments that are too large, or that the real one lacks, and can choose the wrong order."], "caution": "The crystal's structure or ground state is in some doubt; see the notes after the results.", "values": {"mean_linear_expansion_at_300_K_1e-6_per_K": null}, "structure": {"cell": {"a": 3.649}, "sites": [["Fe", "4a", 0, 0, 0]], "relaxed_in": "r²SCAN", "starting_structure": "a measured one from the Crystallography Open Database"}, "ground_state": {"method": "r²SCAN", "program": "our DFT code", "energy_above_hull_meV_per_atom": 102, "magnetic_order": "ferromagnetic"}, "notes_on_the_results": {"notes": ["No expansion was calculated, since the quasi-harmonic approximation needs every phonon to be real.", "There are imaginary modes at 1 of the 8 wavevectors that were calculated. The lowest calculated mode is 12i cm⁻¹ at q = (1/4, 1/4, 1/4). It moves the atoms mostly across the wavevector. So in r²SCAN the crystal would distort at 0 K, but that functional can invent such a mode in a magnetic metal. In our test it gave a stable ferromagnet (hcp Co) a mode of about 250i cm⁻¹ in two codes, where PBEsol has a real one at 266 cm⁻¹. The interpolation between the waves goes down to 72i cm⁻¹, which may be its own error.", "The remaining notes are on the crystal's structure and ground state.", "Another structure of this formula, a measured one (COD 9006587) in space group Im-3m, lies 102 meV per atom below the crystal."]}, "run_times": {"this_property": ["Our DFT code, r²SCAN single point, 4 runs (1 atom, spin-polarised): from 6 s (28×28×28 k-mesh) to 25 s (40×40×40 k-mesh) on 4 vCPUs (AMD EPYC), summing to 50 s.", "Our DFT code, r²SCAN single point, 8 runs (spin-polarised): from 19 s (2 atoms, 10,976 k-points) to 2.3 min (4 atoms, 16,000 k-points) on 16 vCPUs, summing to 7.2 min.", "phonopy, phonon spectrum and thermal properties from given force constants (1 atom): 1 s on 4 vCPUs (Intel Xeon).", "phonopy, phonon density of states from given force constants (1 atom): 2 s on 4 vCPUs (AMD EPYC).", "Together these used 2.0 vCPU-hours."]}}